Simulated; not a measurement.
{"formula": "La2MgNi3Sb4", "space_group": "P-4m2", "property": "plasma frequency and Fermi velocity", "method": {"name": "r²SCAN", "program": "The DFT code and BoltzTraP2 26.3.1", "known_error": "In our tests on 28 metals, its plasma frequencies missed the measured ones by 13% in the median and were mostly too high, most of all in the magnets Fe and FeSn, at 1.7 and 2.6 times the measured."}, "notes": ["BoltzTraP2 interpolated the bands from 605 irreducible k-points. The sums over the Fermi surface are at 300 K, without spin–orbit coupling. The plasma frequency is Drude's, unscreened. All electrons are taken to have one mean free path λ, which isn't calculated. Correlations that make electrons heavier are left out."], "structure": {"cell": {"a": 4.528, "c": 10.542}, "sites": [["La", "2g", 0, 0.5, 0.2597], ["Mg", "1a", 0, 0, 0], ["Ni", "1b", 0.5, 0.5, 0], ["Ni", "2g", 0, 0.5, 0.6125], ["Sb", "1c", 0.5, 0.5, 0.5], ["Sb", "1d", 0, 0, 0.5], ["Sb", "2g", 0, 0.5, 0.8536]], "relaxed_in": "r²SCAN", "starting_structure": "a calculated one from the Alexandria database"}, "values": {"plasma_frequency_eV": 2.64, "rms_fermi_velocity_1e5_m_per_s": 3.93, "resistivity_times_mean_free_path_1e-16_ohm_m2": 31.7, "lowest_plasma_frequency_eV": 2.23, "highest_plasma_frequency_eV": 2.82, "resistivity_times_mean_free_path_along_best_axis_1e-16_ohm_m2": 28.9, "resistivity_times_mean_free_path_along_worst_axis_1e-16_ohm_m2": 39.5}, "ground_state": {"method": "r²SCAN", "program": "dft", "energy_above_hull_meV_per_atom": 90, "magnetic_order": "none"}, "notes_on_the_results": {"notes": ["The plasma frequency is 2.82 eV in the ab plane and 2.23 along c, with a root mean square of 2.64. On their own k-mesh, these sums have 0.37 states per eV and atom at the Fermi level.", "The resistivity times λ is 28.9 × 10⁻¹⁶ Ω m² in the ab plane and 39.5 along c, with a harmonic mean of 31.7."]}, "run_times": {"this_property": ["r²SCAN single point with band energies (10 atoms, 196 k-points, bands at 42 k-points): 41 s on 4 vCPUs (Intel Xeon).", "r²SCAN single point with band energies, 6 runs (10 atoms, 196 k-points): from 9 s (bands at 105 k-points) to 77 s (bands at 320 k-points) on 16 vCPUs, summing to 4.5 min.", "BoltzTraP2, band interpolation and Boltzmann transport, 4 runs (10 atoms, 6 bands): from 4 s (42 irreducible k-points) to 7 s (605 irreducible k-points) on 4 vCPUs (AMD EPYC), summing to 20 s.", "Together these used 76 vCPU-minutes."]}}